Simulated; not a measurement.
{"formula": "UO2Cl2", "space_group": "Pnma", "property": "point defect", "of": {"defect": "Cl on O's site", "site": ["O", "4c", 0.2999, 0.25, 0.9449]}, "method": {"name": "r²SCAN supercell at one k-point, searched from several starting structures in PBEsol, corrected for its size, and set against HSE06's band edges", "program": "VASP 6.6.1, with our DFT code for the band edges and the permittivity, and pydefect 0.10.1 for the correction"}, "notes": ["Charges from +1 to −1 were calculated, in a supercell of 60 atoms whose images lie 10.3 Å apart. There, at one mean-value k-point, away from Γ, VASP relaxed eleven defect structures with PBEsol, and then, with r²SCAN, the best at each charge that the defect held. A relaxation stops, often at its first step in the second functional, once it is predicted to gain under 4 meV more in the first or 8 meV in the second, and that gain is counted. One that runs out of steps may have up to 50 meV left. The size correction (after Kumagai and Oba) uses a static permittivity of 5.3 to 14.3 by axis. Of two sites it is on the one that is lowest at a charge of +1, by 0.55 eV in PBEsol. Its other charges were started only there, and on another site its levels may differ.", "The remaining notes are on the crystal's structure and ground state.", "Where empty 5f levels set the gap, that in r²SCAN can be far narrower than a hybrid functional's, and we haven't tested it against measurement.", "With spin–orbit coupling a gap in r²SCAN is usually too narrow, so it needn't be nearer the real one than the gap without."], "caution": "Some of these results are doubtful; see the notes after them.", "values": {"host_band_gap_eV": 3.43, "stable_charges": [1, 0, -1], "transition_levels": [{"charges": "+1/0", "above_valence_band_eV": 1.44, "below_conduction_band_eV": 1.99}, {"charges": "0/-1", "above_valence_band_eV": 3.25, "below_conduction_band_eV": 0.18}], "formation_energy_with_fermi_level_at_valence_band_top_eV": {"+1": -0.91, "0": 0.53, "-1": 3.77}, "formation_energy_with_fermi_level_in_mid_gap_eV": 0.53, "growth_for_these_energies": {"chemical_potentials_from_elements_at_0_K_eV": {"Cl": -0.77, "O": -1.63}, "in_equilibrium_with": ["solid U₂O₃Cl₄ from our own calculations", "solid UO₂Cl (structure by analogy)"]}, "opposite_growth": {"chemical_potentials_from_elements_at_0_K_eV": {"Cl": -0.77, "O": -1.55}, "in_equilibrium_with": ["solid UO₂Cl (structure by analogy)", "solid U₁₃O₃₄ from the Materials Project"], "adds_to_formation_energy_eV": 0.07}, "unpaired_electrons": {"+1": 0, "0": 1, "-1": 0}, "capture_of_a_carrier": {"charge_before": 1, "captures": "electron", "zero_phonon_line_eV": 1.99, "relaxation_energy_eV": 0.56, "mean_phonon_energy_meV": 61, "huang_rhys_factor": 9.1, "classical_barrier_to_nonradiative_capture_eV": 0.93, "emission_peak_if_radiative_eV": 1.44, "emission_width_at_300_K_eV": 0.48}}, "structure": {"cell": {"a": 5.792, "b": 8.471, "c": 8.79}, "sites": [["U", "4c", 0.0665, 0.25, 0.0699], ["O", "4c", 0.2999, 0.25, 0.9449], ["O", "4c", 0.3334, 0.25, 0.2908], ["Cl", "8d", 0.1824, 0.558, 0.1256]], "relaxed_in": "r²SCAN", "starting_structure": "a measured one from the Crystallography Open Database"}, "ground_state": {"method": "r²SCAN", "program": "our DFT code", "energy_above_hull_meV_per_atom": 0, "magnetic_order": "none"}, "notes_on_the_results": {"notes": ["Aligned by the mean electrostatic potential, HSE06's valence-band top lies 0.46 eV below r²SCAN's, and its conduction-band bottom 0.84 eV above r²SCAN's, whose gap is 2.14 eV with the supercell's settings. These values leave out spin–orbit coupling, which narrows the ground state's gap by 0.34 eV. Unless it is said below, a deep level stays put while those edges move, so its depth changes by that edge's shift.", "At a charge of +1, it has 1 U at 2.38 Å, where O had 1 U at 1.74 Å, and lies 0.5 Å off the site. At a charge of 0, with one unpaired electron and 87% of the atoms' spin on one U, it has 1 U at 2.44 Å, where O had 1 U at 1.74 Å, and lies 0.6 Å off the site. At a charge of −1, it has 1 U at 2.41 Å, where O had 1 U at 1.74 Å, and lies 0.6 Å off the site.", "By these energies the crystal can't form from Cl₂ and O₂ at 1000 K and 1 bar (−1.20 eV for Cl and −1.10 eV for O), so the growth that needs the least of those gases is taken, whether or not it is the best.", "At a charge of +1 the defect can capture an electron from the conduction-band bottom, which frees 1.99 eV. The atoms then move, by 2.0 amu^½ Å in mass-weighted distance, and give 0.56 eV to phonons, so the emission peaks at 1.44 eV. Of that relaxation, 0.22 eV is the correction for the cell's size, mostly for the ions' polarisation beyond it. The motion and its forces are only those within the cell. By the forces that set off that motion, the phonons' mean energy is 61 meV, and so the Huang–Rhys factor is 9.1. That makes the band 0.43 eV wide at half its height in the cold, and 0.48 eV at 300 K. The two states' parabolas cross 0.93 eV up, which is the classical barrier to capture without light. Any error in HSE06's gap passes into these energies. Stiff modes rule the phonons' mean energy, so the Huang–Rhys factor is a lower bound. The electron is taken from its band's edge, though by this method it first traps itself in this crystal, by 0.50 eV, which would lower the zero-phonon line by as much. In our tests in GaN, this method's emission peaks were 0.15 to 0.9 eV too low.", "Much of the conduction-band bottom lies on U, whose 5f levels r²SCAN misplaces, so the defect's levels are less sure than usual.", "With the Fermi level less than 0.91 eV above the valence-band top its energy is below zero, so it would form until it had pushed the Fermi level back.", "The level (0/−1) lies inside r²SCAN's own conduction band, and would leave the gap if it moved with that edge to HSE06's. By this method, the last electron at a charge of −1 is bound hardly more deeply, if at all, than one that traps itself in the perfect crystal, which gains 0.50 eV with its self-interaction avoided. So it may belong or pass to the host, and that charge may not be stable. Only the nearest neighbours are listed, so longer bonds may be left out. HSE06 often makes so wide a gap too narrow, by a few tenths of an eV or, in the widest, by over 2 eV, so levels may lie further from one edge or both than is given, and one just inside the true gap may be missed. The edges' error also passes into the formation energies of charged states, and of those with a shallow or localised carrier."], "on_the_method": {"known_error": "This sort of defect wasn't checked systematically, but donors' levels deeper than 0.1 eV were 0.4 eV from measured ones on average, and anion vacancies' 0.6 eV; formation energies were 0.5 eV off for Schottky and Frenkel pairs, nearly all in halides, and a like calculation of neutral oxygen vacancies was 0.8 eV off."}}, "run_times": {"this_property": ["Our DFT code, r²SCAN single point (20 atoms, 24 k-points): 41 s on 4 vCPUs (AMD EPYC).", "Our DFT code, HSE06 single point with band energies (20 atoms, 36 k-points, bands at 3 k-points): 5.5 min on 16 vCPUs (Intel Xeon).", "Our DFT code, r²SCAN single point with band energies (20 atoms, 54 k-points, bands at 4 k-points): 10 s on 4 vCPUs (AMD EPYC).", "Our DFT code, r²SCAN DFPT Γ-point phonons, permittivity and Born charges with their ground state (20 atoms, 54 k-points, 96-point k-mesh for the field's response in a reduced basis): 18 min on 16 vCPUs (Intel Xeon).", "pydefect, finite-size charge corrections, 12 runs: 2 to 3 s each on 4 vCPUs (AMD EPYC), summing to 26 s.", "Its runs, timed or not, include those on the perfect crystal, and any on an element, but not those behind its hull of competing phases."]}}